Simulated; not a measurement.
{"formula": "BaCuScSe3", "space_group": "Cmcm", "property": "electronic permittivity and Born charges", "method": {"name": "HSE06 perturbation theory, with the ions held, on the structure from r²SCAN", "program": "dft", "known_error": "In our tests of HSE06 on 19 crystals without moments, the electronic permittivity was typically 2% from the measured one, and at worst 35% too low."}, "notes": ["The indices and the reflectance, at normal incidence, hold well below the gap and above the vibrations, and the polarisability is by Clausius and Mossotti's relation. A single permittivity is a mean over directions, and the single index and the reflectance follow from the mean electronic permittivity. The principal indices are listed lowest first, and the birefringence is their spread.", "Tensors have x along a and y in the plane of a and b, and a Born tensor is that of the atom at its site's listed position, with a row for each direction of the field. An element's sites are numbered in the structure's order.", "The structure's stability wasn't tested in HSE06.", "The remaining notes are on the crystal's structure and ground state.", "r²SCAN puts Cu's and Ag's filled d levels too high, so such a compound's gap is typically 0.6 to 1.1 eV too narrow, and can close."], "caution": "Some of these results are doubtful; see the notes after them.", "values": {"electronic_permittivity": 7.0, "refractive_index": 2.65, "principal_refractive_indices": [2.503, 2.698, 2.73], "birefringence": 0.227, "reflectance_below_the_gap": 0.204, "electronic_polarisability_Å3_per_formula_unit": 23.1, "electronic_permittivity_tensor": [[7.28, 0, 0], [0, 6.26, 0], [0, 0, 7.46]], "born_charges_e": [{"site": "Ba", "mean": 2.98, "tensor": [[2.51, 0, 0], [0, 3.78, 0], [0, 0, 2.64]]}, {"site": "Cu", "mean": 0.45, "tensor": [[0.52, 0, 0], [0, 0.35, 0], [0, 0, 0.49]]}, {"site": "Sc", "mean": 3.86, "tensor": [[4.6, 0, 0], [0, 2.26, 0.1], [0, 0.07, 4.7]]}, {"site": "Se1", "mean": -2.37, "tensor": [[-1.85, 0, 0], [0, -1.85, 0], [0, 0, -3.41]]}, {"site": "Se2", "mean": -2.46, "tensor": [[-2.9, 0, 0], [0, -2.27, 0.21], [0, 0.33, -2.21]]}]}, "structure": {"cell": {"a": 4.061, "b": 13.928, "c": 10.247}, "sites": [["Ba", "4c", 0, 0.2525, 0.25], ["Cu", "4c", 0, 0.5329, 0.25], ["Sc", "4a", 0, 0, 0], ["Se", "4c", 0, 0.9345, 0.25], ["Se", "8f", 0, 0.3709, 0.5532]], "relaxed_in": "r²SCAN", "starting_structure": "a calculated one, made by putting other elements into a structure from the Materials Project or the Crystallography Open Database and relaxing it with the learned potential PET-OMat"}, "ground_state": {"method": "r²SCAN", "program": "dft", "energy_above_hull_meV_per_atom": 0, "magnetic_order": "none"}, "notes_on_the_results": {"notes": ["Where the gap without exact exchange is narrow or closed, as it is here, HSE06's electronic permittivity can be far off."]}, "run_times": {"this_property": ["HSE06 single point (12 atoms, 48 k-points): 29 s on 16 vCPUs (AMD EPYC).", "HSE06 DFPT permittivity and Born charges with their ground state (12 atoms, 48 k-points, further k-points of its own for the field's response): 5.0 min on 32 vCPUs (AMD EPYC).", "Together these used 2.8 vCPU-hours."]}}